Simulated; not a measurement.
{"formula": "NbRhZn", "space_group": "P6_3/mmc", "property": "Bader charges", "method": {"name": "r²SCAN, with Bader's analysis of the density", "program": "our DFT code", "known_error": "In our tests on over 100 crystals, our DFT code's and VASP's mean charges of an element differed by 0.01 e in the median, and by about 0.3 e at most, in perchlorates, where our DFT code's match a calculation with all the electrons."}, "notes": ["A Bader charge is not an oxidation state: in a salt it's usually smaller, and in an alloy it also counts how the atoms share the space.", "Our own script averages the atoms' charges, and gives any maximum of the density on a bond between two like atoms of a non-metal or metalloid to those atoms.", "Electrons between the atoms, as in an electride, count as an atom's unless the density has a maximum there."], "values": {"mean_charges_e": {"Nb": 1.03, "Rh": -1.01, "Zn": -0.02}, "mean_basin_volumes_Å3": {"Nb": 14.0, "Rh": 18.3, "Zn": 12.3}}, "structure": {"cell": {"a": 4.399, "c": 5.319}, "sites": [["Nb", "2a", 0, 0, 0], ["Rh", "2c", "1/3", "2/3", 0.25], ["Zn", "2d", "1/3", "2/3", 0.75]], "relaxed_in": "r²SCAN", "starting_structure": "a calculated one from the Alexandria database"}, "ground_state": {"method": "r²SCAN", "program": "our DFT code", "energy_above_hull_meV_per_atom": 48, "magnetic_order": "none"}, "notes_on_the_results": {"notes": ["The remaining notes are on the crystal's structure and ground state.", "The crystal's relaxation began in space group Pnma with 12 atoms in the primitive cell, and ended within 0.03 Å of the higher symmetry of space group P6_3/mmc."]}, "run_times": {"this_property": ["Our DFT code, r²SCAN single point with Bader charges (6 atoms, 1,210 k-points): 23 s on 4 vCPUs (Intel Xeon)."]}}